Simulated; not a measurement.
{"formula": "KLi4NbO5", "space_group": "P-1", "property": "spin–orbit splittings at the band edges", "method": {"name": "r²SCAN with spin–orbit coupling", "program": "dft", "known_error": "In our tests on 11 semiconductors with no atom heavier than tellurium, r²SCAN's split-off energies were typically 5% under the measured ones (in Carrier and Wei, arXiv:cond-mat/0403409), while its gaps are usually too narrow, and its spin splittings have had only one test against measurement (Sakano et al., arXiv:1205.3005)."}, "notes": ["The bands, and so the gap, were made self-consistent with spin–orbit coupling, with no atom moved.", "The crystal has an inversion, which with time reversal keeps every level twofold, so no band's spins are split.", "Coordinates of k are in the reciprocal axes of the conventional cell.", "The remaining notes are on the crystal's structure and ground state.", "In a wide-gap oxide of Ti, V, Nb, Ta, Mo or W, the gap in r²SCAN is typically 0 to 15% below the measured edge of absorption, by our tests."], "structure": {"cell": {"a": 5.774, "b": 5.886, "c": 8.212, "alpha": 88.22, "beta": 79.08, "gamma": 60.74}, "sites": [["K", "2i", 0.1139, 0.237, 0.0829], ["Li", "2i", 0.0952, 0.6107, 0.4159], ["Li", "2i", 0.1603, -0.0018, 0.3788], ["Li", "2i", 0.3859, 0.6637, 0.1142], ["Li", "2i", 0.4079, 0.3956, 0.602], ["Nb", "2i", 0.3558, 0.9396, 0.6988], ["O", "2i", 0.0221, 0.8158, 0.2257], ["O", "2i", 0.2408, 0.7562, 0.553], ["O", "2i", 0.2799, 0.2351, 0.4659], ["O", "2i", 0.424, 0.7125, 0.869], ["O", "2i", 0.474, 0.1649, 0.7785]], "relaxed_in": "r²SCAN", "starting_structure": "a calculated one from the Materials Project"}, "values": {"r²SCAN_gap_without_the_coupling_eV": 4.49, "r²SCAN_gap_with_the_coupling_eV": 4.49, "valence_top_at": "near k = (0.02, −0.12, 0.33)", "conduction_bottom_at": "zone-boundary point k = (0, 0, 0.5)", "valence_spin_splitting_meV": 0, "valence_spin_splitting_coefficient_α_eV_Å": 0, "conduction_spin_splitting_meV": 0, "conduction_spin_splitting_coefficient_α_eV_Å": 0}, "ground_state": {"method": "r²SCAN", "program": "dft", "energy_above_hull_meV_per_atom": 0, "magnetic_order": "none"}, "notes_on_the_results": {"notes": ["Without the coupling, neither edge is a threefold level that lies clear of the other bands, so no split-off energy is given."]}, "run_times": {"this_property": ["r²SCAN+SOC single point with band energies (22 atoms, 48 k-points, with a search for the band edges over many further k-points): 13 s on 16 vCPUs (AMD EPYC)."]}}